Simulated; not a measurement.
{"formula": "Zr2Co2Ga", "space_group": "C2/c", "property": "electric field gradients and quadrupole couplings", "method": {"name": "r²SCAN", "program": "dft", "known_error": "In our tests on 74 crystals, none a known magnet or with a U, 83 quadrupole couplings lay typically 10% from the measured ones, but small ones can be far off, and in four salts with nearly degenerate d orbitals Fe's Mössbauer splittings were mostly 1.6 to 3 times too large."}, "notes": ["The gradients are for atoms at rest. Vzz is the tensor's principal value of largest size. A coupling is the size of eQVzz/h, for the isotope's tabulated quadrupole moment Q (Stone, IAEA, INDC(NDS)-0833, 2021).", "The gradients are those of the magnetic state, whose order, uneven filling of the orbitals or slight distortion can give a site a gradient or an asymmetry that the structure's symmetry forbids. Where it makes a site's atoms differ, the largest is given. An NQR line leaves out the hyperfine field of that order, which would split it.", "The remaining notes are on the crystal's structure and ground state.", "r²SCAN puts the magnetic metals Cr, Fe and Co too low in energy beside many of their compounds, so one that has been made can seem unstable, most of all where that element is among its competing phases.", "r²SCAN can give a metal moments that are too large, or that the real one lacks, and can choose the wrong order."], "caution": "Some of these results are doubtful; see the notes after them.", "values": {"sites": {"Zr": {"Vzz_1e21_V_per_m2": 4.85, "asymmetry": 0.49, "isotope": "91Zr", "quadrupole_coupling_size_MHz": 20.6, "highest_NQR_line_MHz": 5.93}, "Co": {"Vzz_1e21_V_per_m2": 2.23, "asymmetry": 0.67, "isotope": "59Co", "quadrupole_coupling_size_MHz": 22.6, "highest_NQR_line_MHz": 4.62}, "Ga": {"Vzz_1e21_V_per_m2": -5.25, "asymmetry": 0.2, "Vzz_axis": "at 19° to its shortest bond (to Co)", "isotope": "69Ga", "quadrupole_coupling_size_MHz": 21.7, "highest_NQR_line_MHz": 10.9}}}, "structure": {"cell": {"a": 8.872, "b": 5.014, "c": 7.438, "beta": 105.16}, "sites": [["Zr", "8f", 0.1453, 0.1609, 0.1447], ["Co", "8f", 0.1421, 0.354, 0.5057], ["Ga", "4e", 0, 0.6607, 0.25]], "relaxed_in": "r²SCAN", "starting_structure": "a calculated one from the Alexandria database"}, "ground_state": {"method": "r²SCAN", "program": "dft", "energy_above_hull_meV_per_atom": 54, "magnetic_order": "antiferromagnetic"}, "notes_on_the_results": {"notes": ["By Löwdin's projections, Ga's p orbital along the axis of Vzz holds 0.98 electrons, and the two across it 0.92 each on average. These counts move charge from anions to cations, so they compare only between sites with like neighbours, and to about 0.03 electron. In our tests an imbalance of under 0.2 electron followed the gradient poorly.", "At Zr and Co, a coarser mesh of k-points may change the gradient by up to a quarter, or by 0.04 × 10²¹ V/m² where it is small."]}, "run_times": {"this_property": ["r²SCAN single point with electric field gradients, 2 runs (10 atoms, spin-polarised): 2.7 min (1,183 k-points) and 4.4 min (2,560 k-points) on 16 vCPUs (AMD EPYC).", "r²SCAN single point (10 atoms, 576 k-points, spin-polarised): 97 s on 16 vCPUs (AMD EPYC).", "Together these used 2.3 vCPU-hours."]}}